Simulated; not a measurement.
{"formula": "Ag3SbI2F6", "space_group": "C2/m", "property": "band gap", "method": {"name": "HSE06, without phonons or spin–orbit coupling, but for the values that name the coupling", "program": "dft", "known_error": "In our tests on 80 compounds of Cu or Ag, HSE06 missed the measured gap by 0.35 eV on average, and was usually too narrow."}, "notes": ["The change that spin–orbit coupling makes to the gap is from HSE06 made self-consistent with it.", "Coordinates of k are in the reciprocal axes of the conventional cell."], "structure": {"cell": {"a": 14.127, "b": 7.337, "c": 4.874, "beta": 92.77}, "sites": [["Ag", "2a", 0, 0, 0], ["Ag", "4f", 0.25, 0.25, 0.5], ["Sb", "2d", 0, 0.5, 0.5], ["I", "4i", 0.1893, 0, 0.1224], ["F", "4i", 0.3896, 0, 0.7076], ["F", "8j", 0.0561, 0.315, 0.7271]], "relaxed_in": "r²SCAN", "starting_structure": "a calculated one from the Alexandria database"}, "values": {"band_gap_eV": 2.86, "gap_type": "direct", "valence_top_at": "Γ", "conduction_bottom_at": "Γ", "least_direct_gap_eV": 2.86, "band_gap_with_spin_orbit_eV": 2.81, "gap_type_with_spin_orbit": "indirect, but nearly direct", "least_direct_gap_with_spin_orbit_eV": 2.83}, "ground_state": {"method": "r²SCAN", "program": "dft", "energy_above_hull_meV_per_atom": 0, "band_gap_eV": 2.1, "band_gap_with_spin_orbit_eV": 2.06, "magnetic_order": "none"}, "notes_on_the_results": {"notes": ["The valence bands are as high at the zone-boundary point k = (1, 0, −0.5), to within 0.01 eV."]}, "run_times": {"this_property": ["HSE06 single point with band energies, 2 runs (12 atoms): 14 s (18 k-points, bands at 1 k-point) and 41 s (36 k-points, bands at 4 k-points) on 16 vCPUs (Intel Xeon).", "HSE06+SOC single point with band energies (12 atoms, 18 k-points, bands at 1 k-point): 64 s on 16 vCPUs (AMD EPYC).", "Together these used 32 vCPU-minutes."]}}